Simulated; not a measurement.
{"formula": "Cs2PdCl2F4", "space_group": "I4/mmm", "property": "orbital make-up of the electronic states", "method": {"name": "r²SCAN, with Löwdin's projections of the states", "program": "our DFT code", "known_error": "In our tests on 61 crystals, our DFT code and VASP agreed within 0.05 eV on a centre and 1 point on a share nine times in ten, but another choice of orbitals often changes a share by 10 to 60% of itself, and typically moves a centre by 0.1 eV, or by 0.3 for an early metal's d and 0.7 for a metal's p."}, "notes": ["Our DFT code projects the states on free atoms' orbitals, made orthogonal by Löwdin's method, and our own script averages over energy, so counts and shares are approximate.", "A shell's centre is the mean energy of the middle 80% of its filled states, over all its element's atoms, and its marks are the means around their 10% and 90% points. Its count includes its share of the bonds, so a formally empty shell has one too.", "What a shell has below the lowest energy that is counted, as in the 2s bands of N, O and F, is left out, so its count can be short.", "Energies are from the valence-band top, and states are counted down to −12 eV, or −17 for Cs 5p. A shell may have gaps between its marks, so its centre is a mean and needn't be a level. Weight in a distant band can pull a mark far out, and the centre too.", "The shares of the highest filled and the lowest empty state are means over any states that are degenerate with them. Those within 0.3 eV can differ, since a flatter band nearby can outweigh that state.", "The rest of the states lies in shells that aren't named, such as most elements' outer s, or in no orbital, as between the atoms. Most metals' empty p shells aren't projected on, so their neighbours' counts and shares take in part of that weight.", "The empty d shell of Cs isn't projected on, so the other atoms' shares take in part of that weight.", "These states are calculated without spin–orbit coupling, which would split Cs 5p.", "The remaining notes are on the crystal's structure and ground state.", "In our tests on compounds of Rh, Ir, Pd, Pt or Au with oxygen or a halogen, the gap in r²SCAN was typically 30 to 50% narrower than HSE06's, which may itself be too wide."], "values": {"filled_shells": {"Cs 5p": {"electrons_per_atom": 6.0, "centre_eV": -5.49, "lower_mark_eV": -5.9, "upper_mark_eV": -4.6}, "Pd 4d": {"electrons_per_atom": 7.8, "centre_eV": -3.3, "lower_mark_eV": -5.4, "upper_mark_eV": -0.3}, "Cl 3p": {"electrons_per_atom": 5.4, "centre_eV": -1.04, "lower_mark_eV": -3.7, "upper_mark_eV": -0.2}, "F 2p": {"electrons_per_atom": 5.6, "centre_eV": -2.57, "lower_mark_eV": -4.9, "upper_mark_eV": -0.8}}, "shares_within_0.3_eV_of_the_valence_band_top_percent": {"Cl 3p": 71, "Pd 4d": 21, "F 2p": 5, "the rest": 3}, "shares_within_0.3_eV_of_the_conduction_band_bottom_percent": {"Pd 4d": 41, "Cl 3p": 39, "F 2p": 15, "the rest": 5}, "shares_of_the_highest_filled_state_percent": {"Cl 3p": 70, "Pd 4d": 22, "F 2p": 6, "the rest": 2}, "shares_of_the_lowest_empty_state_percent": {"Pd 4d": 42, "Cl 3p": 39, "F 2p": 13, "the rest": 5}}, "structure": {"cell": {"a": 7.044, "c": 8.231}, "sites": [["Cs", "4d", 0, 0.5, 0.25], ["Pd", "2a", 0, 0, 0], ["Cl", "4e", 0, 0, 0.2812], ["F", "8h", 0.194, 0.194, 0]], "relaxed_in": "r²SCAN", "starting_structure": "a calculated one, made by putting other elements into a structure from the Materials Project or the Crystallography Open Database and relaxing it with the learned potential PET-OMat"}, "ground_state": {"method": "r²SCAN", "program": "our DFT code", "energy_above_hull_meV_per_atom": 21, "magnetic_order": "none"}, "notes_on_the_results": {"notes": ["The highest energy at which Cs 5p holds most of the states is −5.06 eV, with no empty range between that and the next filled states."]}, "run_times": {"this_property": ["Our DFT code, r²SCAN single point with density of states (9 atoms, 5×5×5 k-mesh, 11×11×11 k-mesh for the density of states): 20 s on 16 vCPUs (Intel Xeon)."]}}